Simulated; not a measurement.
{"formula": "MgAl2O4", "space_group": "Fd-3m", "property": "point defect", "of": {"defect": "Pr on Mg's site"}, "method": {"name": "HSE06 supercell at one k-point, with the atoms relaxed from where r²SCAN left them after a search in PBEsol, and corrected for its size, with r²SCAN's changes of energy in a larger supercell of 182 atoms, with the 4f electrons of Pr held in the core, as many as Pr³⁺ has", "program": "VASP 6.6.1, with our DFT code for the band gap and the permittivities, and pydefect 0.10.1 for the correction", "known_error": "This sort of defect wasn't checked systematically, but donors' levels deeper than 0.1 eV were 0.3 eV from measured ones on average, and anion vacancies' 0.5 eV; any level at which the 4f shell of Pr gains or loses an electron is missing, and so is any charge that needs one; those tests had no larger supercell and no relaxation in the hybrid."}, "notes": ["Charges from +1 to −1 were calculated, in a supercell of 84 atoms whose images lie 9.9 Å apart. There, at one mean-value k-point, away from Γ, VASP relaxed seven defect structures with PBEsol, and then, with r²SCAN, the best at each charge that the defect held. A relaxation stops, often at its first step in the second functional, once it is predicted to gain under 4 meV more in the first or 8 meV in the second, and that gain is counted. One that runs out of steps may have up to 50 meV left. The size correction (after Kumagai and Oba) uses a static permittivity of 7.9.", "The 4f electrons of Pr are held in the core, so any band edge, level or trapping that they would bring is left out.", "Only the nearest neighbours are listed, so longer bonds may be left out.", "The remaining notes are on the crystal's structure and ground state.", "The gap in r²SCAN is typically 20 to 30% too narrow, by our tests."], "caution": "Some of these results are doubtful; see the notes after them.", "values": {"host_band_gap_eV": 7.18, "stable_charges": [1, 0], "further_charges_may_be_stable": true, "transition_levels": [{"charges": "+1/0", "above_valence_band_eV": null, "below_conduction_band_eV": null}]}, "structure": {"origin_choice": 2, "cell": {"a": 8.085}, "sites": [["Mg", "8a", 0.125, 0.125, 0.125], ["Al", "16d", 0.5, 0.5, 0.5], ["O", "32e", 0.2636, 0.2636, 0.2636]], "relaxed_in": "r²SCAN", "starting_structure": "a measured one from the Crystallography Open Database"}, "ground_state": {"method": "r²SCAN", "program": "our DFT code", "energy_above_hull_meV_per_atom": 0, "magnetic_order": "none"}, "notes_on_the_results": {"notes": ["VASP then relaxed the perfect cell and two of the defect's structures in HSE06, on the same lattice. The perfect cell's atoms hardly moved. The valence-band top is the perfect cell's highest level, moved by r²SCAN's step from its k-point to the true top, and the gap of 7.2 eV is HSE06's by our DFT code.", "With r²SCAN, VASP also relaxed the states that are stable or nearly so in a larger supercell, of 182 atoms whose images lie 12.8 Å apart, and corrected them likewise. That changed their energies by −0.04 eV at +1 and −0.13 eV at 0. HSE06 wasn't run in that cell, and its energies at those charges are given the same changes.", "As the Fermi level rises through the gap, the defect's charge goes from +1 to 0. (+1/0) isn't settled: at a charge of 0, the study in r²SCAN, with self-interaction taken out, traps its electron, and the hybrid binds it less than that study does, and by under 0.6 eV if at all, starting from a structure from that study. It isn't known whether the defect can turn negative.", "Counting from the valence-band top, the study from r²SCAN's energies, in the same gap, has (+1/0) at 6.72 eV. That study's energy at a charge of 0 isn't plain r²SCAN's, whose self-interaction tends to spread a carrier. The trapped electron's energy is taken from its orbital, as calculated in the same structure without that carrier.", "At a charge of +1, it has 4 O at 2.13 Å, where Mg had 4 O at 1.94 Å.", "The defect's own relaxation in HSE06 gained 0.01 eV at +1. With self-interaction taken out, the study in r²SCAN traps an electron 0.45 eV from the conduction-band bottom, at a charge of 0. Methods can differ by half an eV or more on such a carrier, even on one structure.", "These further numbers aren't settled. A state at a charge of 0 isn't counted, since a carrier is bound less than in r²SCAN with its self-interaction taken out. If it is counted, then by HSE06's own states, at +1 and 0, (+1/0) lies 0.30 eV inside the conduction band.", "No starting structure put a second electron into the first one's distortion, so a state with two may lie lower than any here, which would deepen its level or add one.", "HSE06 often makes so wide a gap too narrow, by a few tenths of an eV or, in the widest, by over 2 eV, so levels may lie further from one edge or both than is given, and one just inside the true gap may be missed."]}, "run_times": {"this_property": ["Our DFT code, r²SCAN single point (14 atoms, 4×4×4 k-mesh): 5 s on 4 vCPUs (AMD EPYC).", "Our DFT code, HSE06 single point with band energies (14 atoms, 4×4×4 k-mesh, bands at 1 k-point): 14 s on 16 vCPUs (AMD EPYC).", "Our DFT code, r²SCAN single point with band energies (14 atoms, 5×5×5 k-mesh, bands at 4 k-points): 4 s on 4 vCPUs (AMD EPYC).", "Our DFT code, r²SCAN DFPT Γ-point phonons, permittivity and Born charges with their ground state (14 atoms, 4×4×4 k-mesh, 4×4×4 k-mesh for the density and further k-points of its own for the field's response): 30 s on 4 vCPUs (AMD EPYC).", "pydefect, finite-size charge corrections, 12 runs: 2 to 4 s each on 4 vCPUs (AMD EPYC), summing to 34 s.", "Its runs, timed or not, include those on the perfect crystal, and the semilocal search for the defect's structures."]}}